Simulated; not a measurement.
{"material": "amorphous SiO₂/largely crystalline HfO₂ with an oxide layer of 75% Zr and 25% La", "family": "dipole layers between amorphous silica and largely crystalline hafnia", "design": {"dopant": "La", "codopant": "Zr", "share": 75}, "added_cations_1e14_per_cm2": {"La": 1.81, "Zr": 5.44}, "method": "Learned potentials made this structure. NEP89 quenched the two films, and PET-MAD relaxed them, and then, with every mass set to 25 u, melted the middle of the stack at 5000 K, held it at 3200 K for 4.5 ps, cooled it to 1400 K in 9 ps and then to 100 K, and relaxed it. r²SCAN at 500 eV (PAW, Γ point, dipole correction) then relaxed it for up to 12 steps, towards 0.12 eV/Å. Atoms tagged 0 stayed where the potentials put them, and those tagged 2 moved as one body. The undoped stacks' and crystalline oxides' values were calculated beforehand in the DFT code, with the same PAW files. A threshold shift is the vacuum step of a blank, which is the same stack with a layer of HfO₂, less this stack's.", "check_against_measurements": "This method missed its check: for six elements, differences between mean shifts were 0.32 V off, where 0.25 was allowed and predicting no change gives 0.44. That supports a large change's direction, and not its size. The other quantities are unchecked. No measured shift was compared for Zr.", "limits": "There is no silicon channel, gate metal or fixed charge, and the layer was put at the interface by hand. The potentials have no explicit long-range electrostatics. PET-MAD's energies favour large dipoles more than r²SCAN's do, so it probably exaggerates differences between layers. The slab's free faces can set its gap. The melt's height is fixed by an assumed volume for each oxide, which the added thickness mostly repeats.", "note": "This is one small glass. Its step scatters from glass to glass by 0.6 to 1.2 V, depending on the layer, so only the mean of many is a prediction. A state's shares are as the DFT code divides it among the atoms, and another division would give other shares.", "zero_of_the_shifts": "The blank only adds HfO₂ to HfO₂, which should shift nothing, yet its vacuum step lies 0.26 ± 0.05 V from that of the stack with no layer, for an unknown cause. So the zero of these shifts is unsure by about that much, and those from the blank were mostly more negative than the measured ones. This layer's mean shift is negative from the blank and positive from the stack with no layer, so the calculation doesn't show which way it moves a threshold.", "threshold_shift_of_all_cells_V": {"mean": -0.254, "standard_error": 0.067, "cells": 128, "mean_from_the_stack_with_no_layer": 0.01}, "r2SCAN": {"vacuum_step_hafnia_less_silica_eV": -0.447, "slab_gap_eV": 3.807, "highest_filled_state_shares": {"O": 0.96, "Si": 0.0, "Hf": 0.04, "Zr": 0.0, "La": 0.0}, "lowest_empty_state_shares": {"O": 0.35, "Si": 0.0, "Hf": 0.18, "Zr": 0.39, "La": 0.08}, "threshold_shift_V": -0.519, "largest_force_left_eV_per_angstrom": 0.092, "dopants": {"La": {"effective_coordination_number": 6.57, "oxygen_bond_angstrom": 2.466, "share_of_its_oxygens_on_Si": 0.25, "share_of_its_oxygens_on_Hf": 0.58}, "Zr": {"effective_coordination_number": 5.51, "oxygen_bond_angstrom": 2.106, "share_of_its_oxygens_on_Si": 0.28, "share_of_its_oxygens_on_Hf": 0.72}}, "Si_O_Si_bridges": 41, "oxygens_on_one_Si": 14, "O_O_bonds": 0}, "HSE06_on_that_structure": {"vacuum_step_hafnia_less_silica_eV": -0.509, "slab_gap_eV": 4.919}, "structure_from_the_learned_potentials": {"cell_angstrom": [10.5, 10.5, 29.0], "elements": "O Si Si Si O O O Si O O O O O O O Si O O Si Si O O Si O O Si O O Si O Si O Si O Si O O O Si O O O O O Si Si O O O Si O O O O Si O O Si O O O O O Si O Si O Si Si Si O O O O Hf O O O Hf Hf O Hf O Hf Hf O O Hf O O O O Hf O O O O Hf Hf O O O Hf O O Hf O O O O Hf O Hf Hf O O Hf Hf Hf O O O O O O O O O Hf O O Hf Hf Hf Hf O O O O Hf O O O O O O Zr O Zr O O Zr O Zr La O O Zr O O La O O O O Zr O", "tags": "00010101100101010011101101110001011110000001000010010101011110101100010112121211111222221212111212222222112122211212121121221211112122121122211111111111111111111111111", "positions_angstrom": [[7.743, 0.365, 5.445], [9.655, 6.299, 8.064], [7.18, 1.645, 6.32], [8.623, 6.408, 11.03], [1.966, 5.513, 5.647], [2.796, 4.071, 9.54], [10.245, 7.582, 7.279], [2.268, 9.267, 10.226], [1.638, 0.174, 10.766], [6.762, 8.245, 5.251], [7.498, 1.3, 7.898], [10.117, 0.186, 13.234], [8.402, 5.485, 7.414], [7.315, 3.94, 16.983], [0.429, 5.288, 7.986], [10.048, 9.97, 14.723], [3.124, 0.401, 6.672], [3.268, 7.054, 7.41], [9.277, 1.048, 12.095], [1.83, 3.958, 10.812], [8.517, 4.911, 11.618], [9.973, 4.476, 5.694], [5.548, 6.415, 11.011], [4.778, 7.248, 12.181], [5.882, 6.712, 7.238], [0.882, 6.808, 11.709], [7.091, 6.97, 11.005], [6.981, 10.303, 10.062], [1.796, 0.036, 7.542], [5.55, 1.588, 6.121], [4.544, 6.226, 7.996], [9.706, 0.811, 10.564], [3.195, 3.532, 8.088], [9.214, 6.642, 9.549], [5.524, 1.241, 16.665], [9.508, 9.705, 18.044], [1.631, 9.723, 17.543], [1.057, 1.199, 8.436], [6.973, 10.341, 8.447], [4.412, 6.795, 5.112], [4.245, 4.676, 7.614], [9.366, 8.758, 5.26], [4.045, 2.17, 8.197], [5.453, 4.859, 11.433], [7.913, 9.271, 5.84], [8.308, 4.665, 6.016], [7.144, 5.593, 5.213], [2.264, 9.379, 8.587], [2.753, 3.514, 12.051], [2.872, 6.86, 5.832], [5.365, 10.351, 8.089], [4.806, 6.555, 9.569], [7.734, 9.245, 7.489], [3.702, 9.24, 10.961], [6.051, 6.814, 5.626], [0.793, 2.764, 10.5], [7.751, 3.126, 5.99], [6.39, 0.39, 11.486], [3.935, 0.792, 16.555], [3.697, 9.153, 13.766], [1.714, 6.689, 13.086], [1.903, 3.441, 7.076], [9.782, 7.127, 11.96], [0.908, 4.65, 6.553], [1.011, 5.331, 11.028], [4.423, 8.827, 12.361], [0.64, 10.018, 6.571], [0.274, 8.526, 6.079], [4.538, 0.976, 7.239], [0.693, 1.247, 10.012], [1.712, 7.989, 5.442], [7.72, 0.866, 12.305], [5.982, 1.708, 18.176], [2.19, 5.742, 22.067], [1.674, 3.958, 18.342], [10.164, 2.246, 21.861], [0.327, 5.629, 17.917], [2.191, 9.242, 22.07], [4.724, 2.091, 19.8], [3.126, 2.695, 15.768], [2.881, 4.834, 16.849], [10.2, 6.014, 19.837], [8.894, 8.95, 15.086], [3.657, 9.241, 23.468], [6.321, 0.498, 22.366], [7.437, 2.249, 22.068], [4.909, 5.747, 21.883], [6.321, 7.496, 22.366], [0.883, 4.316, 20.15], [4.952, 0.495, 23.84], [5.157, 6.321, 15.556], [7.767, 3.998, 23.884], [8.245, 9.665, 19.592], [6.28, 3.454, 20.09], [1.633, 2.282, 17.241], [7.434, 9.247, 22.071], [9.776, 3.119, 17.86], [3.657, 2.24, 23.468], [8.914, 2.246, 23.448], [10.206, 7.496, 23.815], [7.766, 0.499, 23.883], [10.162, 5.745, 21.86], [3.656, 5.741, 23.465], [4.909, 9.246, 21.884], [10.098, 0.807, 15.725], [8.344, 4.061, 13.374], [2.509, 7.49, 23.884], [5.51, 5.977, 18.136], [2.509, 3.991, 23.883], [4.952, 7.492, 23.841], [1.077, 0.491, 22.348], [8.267, 6.728, 17.077], [5.162, 9.141, 19.708], [1.077, 3.991, 22.346], [3.736, 0.164, 19.728], [2.508, 0.491, 23.888], [7.221, 6.576, 18.857], [8.914, 5.745, 23.448], [0.383, 2.163, 14.4], [3.362, 3.28, 19.18], [10.207, 3.993, 23.816], [6.185, 7.539, 20.343], [10.204, 0.496, 23.816], [4.952, 3.995, 23.842], [6.803, 8.895, 18.357], [4.91, 2.248, 21.885], [6.413, 0.221, 20.269], [4.102, 4.045, 14.327], [5.985, 4.529, 15.386], [1.546, 3.707, 14.791], [2.192, 2.24, 22.07], [3.988, 6.8, 17.183], [1.076, 7.492, 22.346], [8.913, 9.245, 23.448], [7.731, 2.998, 18.77], [7.436, 5.746, 22.069], [4.468, 8.684, 16.519], [8.426, 4.979, 19.292], [7.767, 7.496, 23.882], [6.321, 3.997, 22.366], [10.162, 9.246, 21.861], [8.674, 1.222, 19.2], [0.889, 0.502, 19.859], [8.851, 7.644, 19.723], [5.363, 1.637, 11.525], [5.835, 9.644, 12.364], [1.896, 5.748, 14.816], [9.712, 2.518, 12.691], [2.903, 9.639, 15.573], [1.446, 7.959, 10.71], [0.939, 9.202, 14.941], [9.183, 4.818, 16.56], [6.523, 0.258, 15.948], [10.476, 1.033, 18.072], [6.71, 8.475, 15.783], [1.042, 7.595, 20.09], [6.526, 3.406, 13.631], [4.723, 3.361, 12.424], [2.235, 1.22, 14.689], [5.202, 2.728, 16.037], [10.491, 7.895, 16.825], [3.621, 8.037, 18.942], [2.31, 7.341, 16.037], [0.029, 5.934, 15.343], [9.434, 3.427, 15.034], [2.048, 9.373, 19.451], [7.774, 5.375, 14.771]]}, "structure_after_r2SCAN": {"cell_angstrom": [10.5, 10.5, 29.0], "elements": "O Si Si Si O O O Si O O O O O O O Si O O Si Si O O Si O O Si O O Si O Si O Si O Si O O O Si O O O O O Si Si O O O Si O O O O Si O O Si O O O O O Si O Si O Si Si Si O O O O Hf O O O Hf Hf O Hf O Hf Hf O O Hf O O O O Hf O O O O Hf Hf O O O Hf O O Hf O O O O Hf O Hf Hf O O Hf Hf Hf O O O O O O O O O Hf O O Hf Hf Hf Hf O O O O Hf O O O O O O Zr O Zr O O Zr O Zr La O O Zr O O La O O O O Zr O", "tags": "00010101100101010011101101110001011110000001000010010101011110101100010112121211111222221212111212222222112122211212121121221211112122121122211111111111111111111111111", "positions_angstrom": [[7.743, 0.365, 5.445], [9.655, 6.299, 8.064], [7.18, 1.645, 6.32], [8.65, 6.325, 11.033], [1.966, 5.513, 5.647], [2.802, 4.054, 9.537], [10.245, 7.582, 7.279], [2.276, 9.28, 10.232], [1.72, 0.228, 10.762], [6.762, 8.245, 5.251], [7.498, 1.3, 7.898], [10.106, -0.028, 13.124], [8.402, 5.485, 7.414], [7.379, 3.683, 16.827], [0.429, 5.288, 7.986], [10.097, 9.74, 14.607], [3.124, 0.401, 6.672], [3.268, 7.054, 7.41], [9.3, 0.898, 12.025], [1.794, 3.969, 10.778], [8.589, 4.807, 11.571], [9.973, 4.476, 5.694], [5.563, 6.317, 10.984], [4.792, 7.148, 12.146], [5.882, 6.712, 7.238], [0.885, 6.799, 11.688], [7.108, 6.852, 11.025], [7.003, 10.254, 10.047], [1.796, 0.036, 7.542], [5.55, 1.588, 6.121], [4.544, 6.226, 7.996], [9.74, 0.704, 10.491], [3.195, 3.532, 8.088], [9.212, 6.632, 9.548], [5.596, 1.02, 16.467], [9.609, 9.42, 17.921], [1.717, 9.469, 17.411], [1.057, 1.199, 8.436], [6.973, 10.341, 8.447], [4.412, 6.795, 5.112], [4.245, 4.676, 7.614], [9.366, 8.758, 5.26], [4.045, 2.17, 8.197], [5.441, 4.75, 11.342], [7.913, 9.271, 5.84], [8.308, 4.665, 6.016], [7.144, 5.593, 5.213], [2.264, 9.379, 8.587], [2.694, 3.538, 12.037], [2.872, 6.86, 5.832], [5.365, 10.351, 8.089], [4.816, 6.54, 9.558], [7.734, 9.245, 7.489], [3.724, 9.176, 10.927], [6.051, 6.814, 5.626], [0.753, 2.778, 10.45], [7.751, 3.126, 5.99], [6.392, 0.313, 11.469], [4.004, 0.58, 16.439], [3.756, 9.028, 13.714], [1.762, 6.592, 13.017], [1.903, 3.441, 7.076], [9.78, 7.069, 11.968], [0.908, 4.65, 6.553], [1.001, 5.362, 10.919], [4.459, 8.729, 12.308], [0.64, 10.018, 6.571], [0.274, 8.526, 6.079], [4.538, 0.976, 7.239], [0.712, 1.247, 10.006], [1.712, 7.989, 5.442], [7.731, 0.824, 12.255], [6.077, 1.454, 17.976], [2.261, 5.455, 21.878], [1.751, 3.7, 18.196], [10.234, 1.96, 21.671], [0.389, 5.365, 17.755], [2.262, 8.956, 21.88], [4.808, 1.799, 19.619], [3.175, 2.463, 15.658], [2.953, 4.603, 16.729], [10.257, 5.741, 19.671], [8.951, 8.71, 14.957], [3.727, 8.954, 23.278], [6.392, 0.211, 22.176], [7.507, 1.963, 21.879], [4.979, 5.461, 21.694], [6.392, 7.209, 22.176], [0.962, 4.043, 19.982], [5.022, 0.208, 23.651], [5.19, 6.164, 15.382], [7.837, 3.711, 23.695], [8.323, 9.379, 19.432], [6.361, 3.175, 19.912], [1.689, 2.02, 17.112], [7.504, 8.961, 21.881], [9.834, 2.842, 17.706], [3.727, 1.954, 23.278], [8.984, 1.96, 23.259], [10.276, 7.21, 23.626], [7.836, 0.212, 23.694], [10.232, 5.459, 21.671], [3.726, 5.455, 23.276], [4.979, 8.96, 21.695], [10.152, 0.56, 15.625], [8.355, 3.861, 13.275], [2.579, 7.204, 23.694], [5.604, 5.676, 17.88], [2.579, 3.705, 23.694], [5.022, 7.206, 23.651], [1.147, 0.205, 22.159], [8.333, 6.478, 16.916], [5.241, 8.871, 19.502], [1.147, 3.704, 22.156], [3.817, -0.115, 19.554], [2.579, 0.204, 23.699], [7.282, 6.301, 18.68], [8.984, 5.458, 23.258], [0.414, 1.956, 14.326], [3.449, 2.974, 18.983], [10.277, 3.706, 23.627], [6.244, 7.263, 20.145], [10.274, 0.209, 23.626], [5.022, 3.708, 23.652], [6.888, 8.609, 18.172], [4.98, 1.961, 21.695], [6.483, -0.058, 20.077], [4.09, 3.923, 14.253], [6.037, 4.365, 15.317], [1.578, 3.472, 14.722], [2.262, 1.953, 21.88], [4.036, 6.576, 17.059], [1.146, 7.206, 22.156], [8.983, 8.959, 23.259], [7.807, 2.714, 18.597], [7.506, 5.46, 21.879], [4.519, 8.48, 16.46], [8.501, 4.708, 19.081], [7.837, 7.209, 23.693], [6.392, 3.71, 22.177], [10.232, 8.959, 21.671], [8.745, 0.932, 19.037], [0.975, 0.228, 19.723], [8.915, 7.352, 19.554], [5.331, 1.528, 11.491], [5.881, 9.532, 12.313], [1.997, 5.508, 14.672], [9.79, 2.348, 12.602], [2.937, 9.444, 15.514], [1.396, 8.02, 10.736], [0.995, 8.987, 14.81], [9.252, 4.58, 16.443], [6.564, 0.031, 15.72], [10.547, 0.767, 17.94], [6.741, 8.238, 15.598], [1.105, 7.313, 19.909], [6.507, 3.291, 13.51], [4.689, 3.274, 12.362], [2.279, 1.005, 14.577], [5.264, 2.493, 15.818], [10.553, 7.628, 16.666], [3.676, 7.737, 18.823], [2.376, 7.096, 15.906], [0.111, 5.656, 15.184], [9.432, 3.183, 14.918], [2.116, 9.093, 19.329], [7.817, 5.176, 14.656]]}, "run_times": ["melt and quench of 2 cells with the learned potential PET-MAD, 64 runs (167 atoms): 2,457 to 5,868 s each on 4 vCPUs (AMD EPYC, Intel Xeon).", "r²SCAN relaxation, 128 runs (167 atoms): 83 to 925 s each on 16 vCPUs (AMD EPYC, Intel Xeon).", "HSE06 single point, 4 runs (167 atoms): 431 to 597 s each on 16 vCPUs (AMD EPYC)."]}